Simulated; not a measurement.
{"formula": "W2Fe5AlB2", "space_group": "P4/mbm", "property": "relaxed structure and formation energy", "method": {"name": "r²SCAN", "program": "dft", "known_error": "On magnetic metals in our tests, it missed measured formation enthalpies by 0.08 eV per atom and volumes by 2% on average. Its competing phases and elements may have used any of our builds. Put on one zero, their energies agreed within 0.13 meV per atom in nine of ten, but about one magnetic run in fifty ended in another state."}, "notes": ["A learned potential took the relaxation's first steps, and DFT finished it. No distortion of lower symmetry was looked for, except any that an order of spins or orbitals brings, so the crystal may be unstable against one.", "The values with spin–orbit coupling rest on a further run, with no atom moved and the spins started along c. All the others leave it out.", "The hull is built from a list of measured and predicted phases of these elements, in the same method. Most of those were relaxed by a learned potential and then loosely by DFT, which in a few left the potential's cell as it was.", "In our tests the cohesive energies of 22 transition metals missed by 0.4 eV per atom on average, and a compound carries its elements' errors in proportion.", "The states at the Fermi level are averaged over about 0.1 eV.", "A label such as Fe1 counts that element's sites, in the structure's order.", "Our list of phases has no other structure of this formula, so none was compared.", "r²SCAN puts the magnetic metals Cr, Fe and Co too low in energy beside many of their compounds, so one that has been made can seem unstable, most of all where that element is among its competing phases. In our tests, the formation energies of CoSb, Co₂P, Zr₂Co, HfCo₂, FeGe, FeSi and Cr₃Si lay about 0.1 to 0.2 eV per atom above measured ones, but those of Pt's alloys with Cr or Fe (CrPt₃, FePt, FePt₃ and Fe₃Pt) lay about as far below."], "caution": "Some of these results are doubtful; see the notes after them.", "structure": {"cell": {"a": 8.634, "c": 2.799}, "sites": [["W", "4g", 0.1781, 0.6781, 0], ["Fe", "2c", 0, 0.5, 0.5], ["Fe", "8j", 0.0667, 0.2192, 0.5], ["Al", "2a", 0, 0, 0], ["B", "4g", 0.3781, 0.8781, 0]], "relaxed_in": "r²SCAN", "before_relaxation": {"source": "a calculated one from the Alexandria database", "space_group": "P4/mbm", "cell": {"a": 8.69, "c": 2.802}, "sites": [["W", "4g", 0.1784, 0.6784, 0], ["Fe", "2c", 0, 0.5, 0.5], ["Fe", "8j", 0.0663, 0.2193, 0.5], ["Al", "2a", 0, 0, 0], ["B", "4g", 0.3777, 0.8777, 0]]}}, "values": {"formation_energy_eV_per_atom": -0.132, "energy_above_hull_meV_per_atom": 136, "cohesive_energy_eV_per_atom": 5.66, "band_gap_eV": 0.0, "states_at_fermi_level_per_eV_per_atom": 0.34, "unenhanced_sommerfeld_coefficient_mJ_per_K2_per_mol_of_atoms": 0.81, "density_g_per_cm3": 11.07, "volume_Å3_per_atom": 10.43, "magnetic_order": "antiferromagnetic", "kind_of_order_is_decided_in_this_method": true, "net_moment_μB_per_formula_unit": 0.0, "formation_energy_with_spin_orbit_eV_per_atom": -0.126, "band_gap_with_spin_orbit_eV": 0.0, "states_at_fermi_level_with_spin_orbit_per_eV_per_atom": 0.34, "dimensions_of_bonding": 3, "is_polar": false, "nearest_neighbours_Å": {"Fe–B": 2.02, "Fe–Al": 2.42, "W–B": 2.44}, "neighbours": {"W": "3 B (1 at 2.44 and 2 at 2.64 Å), 10 Fe (2 at 2.59, 4 at 2.63 and 4 at 2.69 Å) and 2 W at 2.80 Å", "Fe1": "4 B at 2.04 Å, 6 Fe (4 at 2.49 and 2 at 2.80 Å) and 4 W at 2.59 Å", "Fe2": "2 B at 2.02 Å (88° apart), 2 Al at 2.42 Å, 6 Fe (1 at 2.49, 1 at 2.61 and 4 at 2.80 Å) and 4 W (2 at 2.63 and 2 at 2.69 Å)", "Al": "8 Fe at 2.42 Å and 2 Al at 2.80 Å", "B": "6 Fe (4 at 2.02 and 2 at 2.04 Å) and 3 W (1 at 2.44 and 2 at 2.64 Å)"}, "shortest_distances_of_other_pairs_Å": {"W–Al": 3.18}, "lowest_mixture_of_other_formulas": [{"formula": "W2FeB2", "space_group": "P4/mbm", "share_of_atoms": 0.5, "formation_energy_eV_per_atom": -0.378, "structure_is_from": "the Materials Project"}, {"formula": "Fe5Al", "space_group": "C2/m", "share_of_atoms": 0.3, "formation_energy_eV_per_atom": -0.138, "structure_is_by_analogy": true}, {"formula": "Fe3Al", "space_group": "R-3m", "share_of_atoms": 0.2, "formation_energy_eV_per_atom": -0.188, "structure_is_from": "our own calculations"}], "energy_above_that_mixture_meV_per_atom": 136}, "notes_on_the_results": {"notes": ["The formation energy is relative to bcc W, ferromagnetic bcc Fe, fcc Al and α-rhombohedral B.", "The relaxed crystal is itself among the listed phases, one from Alexandria.", "DFT often gives a metal weak moments that the real one lacks, so this one's may not be real."]}, "run_times": {"relaxation_and_ground_state": ["The learned potential PET-OMat, first guess at the structure, which DFT may not use (20 atoms): 9 s on 4 vCPUs (AMD EPYC).", "r²SCAN single point, 7 runs (20 atoms): from 15 s (144 k-points, light settings) to 33 s (144 k-points, spin-polarised, light settings) on 4 vCPUs (AMD EPYC), summing to 3.0 min.", "r²SCAN single point, 82 runs: from 12 s (20 atoms, 450 k-points) to 67 s (40 atoms, 250 k-points, spin-polarised) on 16 vCPUs, summing to 32 min.", "r²SCAN relaxation, 8 runs: from 14 s (20 atoms, 162 k-points, 6 steps) to 87 s (20 atoms, 144 k-points, spin-polarised, 14 steps) on 16 vCPUs, summing to 6.6 min.", "r²SCAN single point with band energies (40 atoms, 250 k-points, bands at 77 k-points, spin-polarised): 2.3 min on 16 vCPUs (AMD EPYC).", "r²SCAN single point with density of states (40 atoms, 54 k-points, 432-point k-mesh for the density of states, spin-polarised): 53 s on 16 vCPUs (AMD EPYC).", "r²SCAN+SOC single point with density of states (40 atoms, 54 k-points, 432-point k-mesh for the density of states): 2.5 min on 16 vCPUs (AMD EPYC).", "Together these used 12 vCPU-hours."]}}